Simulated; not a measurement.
{"formula": "Sr2Pb2HoCu3O8", "space_group": "P4/mmm", "property": "electric field gradients and quadrupole couplings", "method": {"name": "r²SCAN+U (U = 3 eV on Cu)", "program": "our DFT code", "known_error": "In our tests on 74 crystals, none a known magnet or with a U, 83 quadrupole couplings lay typically 10% from the measured ones, but small ones can be far off, and in four salts with nearly degenerate d orbitals Fe's Mössbauer splittings were mostly 1.6 to 3 times too large."}, "notes": ["The gradients are for atoms at rest. Vzz is the tensor's principal value of largest size. A coupling is the size of eQVzz/h, for the isotope's tabulated quadrupole moment Q (Stone, IAEA, INDC(NDS)-0833, 2021). A site's number counts its element's sites in the structure's order.", "Spin–orbit coupling is left out, which can move the gradients at and beside Pb. In our tests it moved some heavy elements' by next to nothing, and Bi's in Bi₂Se₃ by over half.", "We haven't compared a gradient at Pb with measurement, so the known error doesn't cover it.", "The gradients are those of the magnetic state, whose order, uneven filling of the orbitals or slight distortion can give a site a gradient or an asymmetry that the structure's symmetry forbids. Where it makes a site's atoms differ, the largest is given. An NQR line leaves out the hyperfine field of that order, which would split it.", "Any hyperfine field from the 4f moments of Ho is left out.", "The remaining notes are on the crystal's structure and ground state.", "A real form can lie above another if it is made at high pressure or temperature. DFT can also misrank two forms, as r²SCAN puts rutile above anatase, and hcp Co above bcc.", "Ho is calculated as trivalent, with its 4f electrons held in the core, so their moment and levels are left out. Its PAW file is pslibrary's, regenerated with an added f projector that was set by agreement with VASP.", "VASP's runs for spin–orbit coupling didn't start from the ground state's filling of the orbitals, and with a U they may have ended in others.", "In our tests on ten oxides and oxychlorides of divalent Cu, the gap in r²SCAN with a U missed measured ones by 0.4 eV on average, and was from 1.0 too narrow to 0.4 too wide.", "The ground state's values with spin–orbit coupling are our DFT code's without it, plus the changes that VASP finds in r²SCAN+U, since our DFT code can't add it with our PAW files that hold 4f electrons in the core.", "r²SCAN+U can choose the wrong magnetic order, or give one to a crystal that really has none.", "Where Cu is beyond divalent, the gap and the moments can be false: r²SCAN with a U gave both to LaCuO₃, whose films are paramagnetic metals (Wang et al., arXiv:2504.07369, 2025)."], "caution": "The crystal's structure or ground state is in some doubt; see the notes after the results.", "values": {"sites": {"Sr": {"Vzz_1e21_V_per_m2": -1.04, "asymmetry": 0.0, "isotope": "87Sr", "quadrupole_coupling_size_MHz": 7.65, "highest_NQR_line_MHz": 1.27}, "Pb": {"Vzz_1e21_V_per_m2": -62.4, "asymmetry": 0.0}, "Ho": {"Vzz_1e21_V_per_m2": null}, "Cu1": {"Vzz_1e21_V_per_m2": -12.6, "asymmetry": 0.0, "Vzz_axis": "along c (towards a neighbouring O)", "isotope": "63Cu", "quadrupole_coupling_size_MHz": 67.2, "highest_NQR_line_MHz": 33.6}, "Cu2": {"Vzz_1e21_V_per_m2": -9.17, "asymmetry": 0.0, "Vzz_axis": "along c", "isotope": "63Cu", "quadrupole_coupling_size_MHz": 48.8, "highest_NQR_line_MHz": 24.4}, "O1": {"Vzz_1e21_V_per_m2": 2.28, "asymmetry": 0.0, "isotope": "17O", "quadrupole_coupling_size_MHz": 1.41, "highest_NQR_line_MHz": 0.423}, "O2": {"Vzz_1e21_V_per_m2": 5.98, "asymmetry": 0.0, "isotope": "17O", "quadrupole_coupling_size_MHz": 3.7, "highest_NQR_line_MHz": 1.11}, "O3": {"Vzz_1e21_V_per_m2": 9.08, "asymmetry": 0.25, "isotope": "17O", "quadrupole_coupling_size_MHz": 5.62, "highest_NQR_line_MHz": 1.67}}}, "structure": {"cell": {"a": 3.801, "c": 15.791}, "sites": [["Sr", "2g", 0, 0, 0.219], ["Pb", "2h", 0.5, 0.5, 0.386], ["Ho", "1a", 0, 0, 0], ["Cu", "1b", 0, 0, 0.5], ["Cu", "2h", 0.5, 0.5, 0.1035], ["O", "2g", 0, 0, 0.382], ["O", "2h", 0.5, 0.5, 0.2499], ["O", "4i", 0, 0.5, 0.0904]], "relaxed_in": "r²SCAN+U (U = 3 eV on Cu)", "starting_structure": "a calculated one from the Materials Project"}, "ground_state": {"method": "r²SCAN+U", "program": "our DFT code", "energy_above_hull_meV_per_atom": 16, "magnetic_order_without_4f_moments": "antiferromagnetic"}, "notes_on_the_results": {"notes": ["In 10²¹ V/m², Vzz comes out as −4.57 (asymmetry 0.00) at Ho. That isn't given as a value, since the 4f electrons are frozen as a round shell, which leaves out their own gradient.", "By Löwdin's projections, Cu1's d orbitals hold 9.69 electrons, and dxy + dx²−y² − (dxz + dyz)/2 − dz² is +0.25, with z along the axis of Vzz; Cu2's d orbitals hold 9.32 electrons, and dxy + dx²−y² − (dxz + dyz)/2 − dz² is −0.55, with z along the axis of Vzz. These counts move charge from anions to cations, so they compare only between sites with like neighbours, and to about 0.03 electron. A positive imbalance makes Vzz more positive, but uneven p orbitals, which aren't counted, often outweigh it.", "The remaining notes are on the crystal's structure and ground state.", "Another structure of this formula, one from the Materials Project in space group P2_1/c, lies 10 meV per atom below the crystal.", "The electrons with a U may settle in several states, and this is the lowest that a search found in this cell."]}, "run_times": {"this_property": ["Our DFT code, r²SCAN+U single point with electric field gradients (32 atoms, 100 k-points, spin-polarised): 29 s on 16 vCPUs (AMD EPYC).", "Our DFT code, r²SCAN+U single point (32 atoms, 100 k-points, spin-polarised): 42 s on 16 vCPUs (AMD EPYC).", "Together these used 19 vCPU-minutes."]}}